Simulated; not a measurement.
{"formula": "Ca2Zr3O8", "space_group": "C2/m", "property": "lattice thermal conductivity", "of": {"temperature_K": 300}, "method": {"name": "the phonons' Boltzmann equation with three-phonon, four-phonon and isotope scattering, and wave-like tunnelling between branches, on forces from r²SCAN", "program": "The DFT code, phono3py 4.13 and FourPhonon 1.3, with our own scripts for the force constants", "known_error": "In our test of r²SCAN near 300 K on 44 crystals that are bonded in three dimensions, it lay typically 13% above single crystals' measured values and 50% above polycrystals', and one in ten was off by a factor of 2."}, "notes": ["The crystal is taken as perfectly ordered, and any mixing of its elements on one kind of site, as in a solid solution, would usually lower the conductivity, and greatly if their masses differ widely.", "The conductivity is a mean over directions, for the perfect lattice as it is at 0 K, whether or not that survives to this temperature.", "The force constants were fitted to the forces in 108 randomly displaced supercells, with Born charges found by perturbation theory with r²SCAN.", "The strongest bonds set the cubic forces' share, which says little of a loosely held atom.", "The carriers' medians are weighted by the heat that each mode carries, and that of the free path needn't be the product of the other two. These medians follow whichever modes still carry the heat, so more scattering can raise them.", "Branches are counted from the lowest at each wavevector.", "The phonons' mesh has 630 wavevectors, and a listed mode's share of the heat is that of all its equivalent wavevectors together. The modes nearest Γ also stand for the longer waves that the mesh misses, so their shares, and those of the lowest frequencies, depend on the mesh.", "Tunnelling between branches is in the conductivity, and is left out of the shares of the heat and of the medians.", "The grains' walls are taken to scatter every phonon. The values by axis within one grain have the bulk crystal's tunnelling.", "An element's sites are numbered in the order in which the structure lists them.", "Wavevectors q are in the reciprocal axes of the conventional cell.", "The remaining notes are on the crystal's structure and ground state.", "The gap in r²SCAN is typically 20 to 30% too narrow, by our tests."], "caution": "The crystal's structure or ground state is in some doubt; see the notes after the results.", "structure": {"cell": {"a": 11.301, "b": 6.514, "c": 5.422, "beta": 111.2}, "sites": [["Ca", "4i", 0.2799, 0, 0.849], ["Zr", "2a", 0, 0, 0], ["Zr", "4h", 0, 0.2639, 0.5], ["O", "4i", 0.1017, 0, 0.4138], ["O", "4i", 0.3968, 0, 0.5687], ["O", "8j", 0.1109, 0.2185, 0.8974]], "relaxed_in": "r²SCAN", "starting_structure": "a calculated one from the Open Quantum Materials Database"}, "values": {"conductivity_W_per_m_K": 6.3, "conductivity_by_axis_W_per_m_K": {"a": 5.0, "b": 6.8, "c": 7.4}, "principal_conductivities_W_per_m_K": [4.7, 6.8, 7.4], "isotopically_pure_conductivity_W_per_m_K": 6.3, "conductivity_in_100_nm_grains_W_per_m_K": 4.1, "conductivity_by_axis_within_one_100_nm_grain_W_per_m_K": {"a": 3.0, "b": 4.5, "c": 4.8}, "frequency_below_which_heat_is_carried_in_100_nm_grains_cm-1": {"50%": 82, "90%": 248}, "percent_of_heat_by_the_lowest_three_branches_in_100_nm_grains": 67, "lattice_thermal_diffusivity_mm2_per_s": 2.8, "isochoric_heat_capacity_MJ_per_m3_K": 2.27, "heat_carriers": {"median_free_path_nm": 44, "median_speed_km_per_s": 3.4, "median_lifetime_ps": 12, "percent_of_heat_capacity_that_carries_half_the_heat": 0.64}, "frequency_below_which_heat_is_carried_cm-1": {"50%": 67, "90%": 186}, "percent_of_heat_by_frequency_cm-1": {"0 to 50": 28, "50 to 100": 45, "100 to 150": 12, "150 to 200": 6, "200 to 250": 2, "250 to 300": 2, "over 300": 4}, "percent_of_heat_by_branch": {"1": 19, "2": 32, "3": 27, "4": 2, "5": 3, "6": 4, "7 to 39": 12}, "modes_that_carry_the_most_heat": [{"branch": 3, "at": "q = (0, 1/7, 0)", "equivalent_wavevectors": 2, "frequency_cm-1": 56, "speed_km_per_s": 7.4, "lifetime_ps": 28, "percent_of_heat": 3.8}, {"branch": 3, "at": "q = (0, 0, 1/9)", "equivalent_wavevectors": 2, "frequency_cm-1": 52, "speed_km_per_s": 7.1, "lifetime_ps": 31, "percent_of_heat": 3.5}, {"branch": 3, "at": "q = (1/5, 0, 0)", "equivalent_wavevectors": 2, "frequency_cm-1": 39, "speed_km_per_s": 6.0, "lifetime_ps": 50, "percent_of_heat": 3.4}, {"branch": 3, "at": "q = (1/5, 1/7, −1/9)", "equivalent_wavevectors": 4, "frequency_cm-1": 73, "speed_km_per_s": 6.7, "lifetime_ps": 18, "percent_of_heat": 2.9}, {"branch": 1, "at": "q = (1/5, 0, −1/9)", "equivalent_wavevectors": 2, "frequency_cm-1": 26, "speed_km_per_s": 3.3, "lifetime_ps": 120, "percent_of_heat": 2.7}, {"branch": 2, "at": "q = (1/5, 1/7, 0)", "equivalent_wavevectors": 4, "frequency_cm-1": 37, "speed_km_per_s": 4.0, "lifetime_ps": 39, "percent_of_heat": 2.3}, {"branch": 3, "at": "q = (0, 1/7, 1/9)", "equivalent_wavevectors": 4, "frequency_cm-1": 74, "speed_km_per_s": 6.9, "lifetime_ps": 13, "percent_of_heat": 2.3}, {"branch": 2, "at": "q = (0, 1/7, 1/9)", "equivalent_wavevectors": 4, "frequency_cm-1": 41, "speed_km_per_s": 3.8, "lifetime_ps": 41, "percent_of_heat": 2.2}], "heat_capacity_weighted_anharmonic_linewidth_percent_of_frequency": 2.1, "cubic_forces_at_classical_thermal_displacements_percent_of_harmonic": 15, "four_phonon_percent_of_heat_carrying_phonons_scattering": 4, "tunnelling_percent_of_conductivity": 6}, "ground_state": {"method": "r²SCAN", "program": "dft", "energy_above_hull_meV_per_atom": 59, "magnetic_order": "none"}, "notes_on_the_results": {"notes": ["The direction of the lowest principal value lies 2° from the normal to b and c.", "The conductivity would be 4% higher without four-phonon scattering, and unchanged in the relaxation-time approximation.", "Our own correction for the longest sound waves, which phono3py's mesh samples poorly, gives 15% of the conductivity.", "Tunnelling isn't calculated again for the mean values without four-phonon scattering, with one isotope of each element and in grains, but is held at 0.37 W/(m K).", "By the fitted force constants, the lowest optical mode at Γ is 110 cm⁻¹, with 81% of its kinetic energy on Zr (81% on Zr2) and 14% on Ca; and the lowest mode of the waves that double the cell, at the zone-boundary point q = (1, 0, 0), is 61 cm⁻¹, moving the atoms mostly along c, with 71% of its kinetic energy on Zr (48% on Zr2 and 23% on Zr1) and 24% on O (10% on O3).", "A separate calculation of its harmonic spectrum, by frozen waves, found no imaginary mode at its own wavevectors.", "The remaining notes are on the crystal's structure and ground state.", "Learned potentials relaxed some other structures of this formula and put them higher, and DFT didn't calculate them, so one may still be lower."]}, "run_times": {"this_property": ["Drawing of randomly displaced supercells: 1 s on 4 vCPUs (AMD EPYC).", "r²SCAN single point, 70 runs: from 11 s (39 atoms, 4 k-points) to 26 s (65 atoms, 4 k-points) on 4 vCPUs (AMD EPYC), summing to 21 min.", "r²SCAN single point, 42 runs: from 8 s (52 atoms, 2×2×2 k-mesh) to 21 s (65 atoms, 12 k-points) on 16 vCPUs, summing to 8.8 min.", "r²SCAN DFPT permittivity and Born charges with their ground state (13 atoms, 60 k-points, further k-points of its own for the field's response): 19 s on 4 vCPUs (AMD EPYC 9R45).", "phono3py and FourPhonon, phonon Boltzmann transport with three-phonon scattering and randomly sampled four-phonon processes, after a fit of force constants to given forces (13 atoms, 630 three-phonon q-points): 6.5 min on 16 vCPUs (Intel Xeon).", "Together these used 5.5 vCPU-hours."]}}